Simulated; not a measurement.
{"formula": "ErPtZn", "space_group": "Pnma", "property": "surface energy and work function", "of": {"face": "(0 0 1)", "termination": "Er, with Pt at 0.51 Å beneath it as cut"}, "method": {"name": "r²SCAN on a slab", "program": "our DFT code", "known_error": "In our r²SCAN tests, work functions were 0.2 eV too low on average and up to 0.7 (37 faces of 16 crystals), and five elements' mean surface energies within 21% of measurement; compounds' are untested."}, "notes": ["The surface stress is rough: in our test on one face of a metal, it went from 0.8 to 1.9 N/m with the mesh and the thickness.", "The cut breaks 21.5 Er–Zn (3.13 Å), 14.4 Er–Pt (2.92 Å), 7.2 Er–Er (3.59 Å) and 7.2 Pt–Zn (2.67 Å) bonds per nm², for the two new faces together.", "The slab is bare and stoichiometric. A learned potential (PET-OMat) chose its cut and starting positions, from which r²SCAN relaxed it. A reconstruction may have been missed, and no other thickness was tried.", "The values leave out spin–orbit coupling.", "The remaining notes are on the crystal's structure and ground state.", "Er is calculated as trivalent, with its 4f electrons held in the core, so their moment and levels are left out. Its PAW file is pslibrary's, regenerated with an added f projector that was set by agreement with VASP.", "The ground state's values with spin–orbit coupling are our DFT code's without it, plus the changes that VASP finds in r²SCAN, since our DFT code can't add it with our PAW files that hold 4f electrons in the core."], "caution": "The crystal's structure or ground state is in some doubt; see the notes after the results.", "values": {"surface_energy_J_per_m2": 1.55, "work_function_eV": 3.11, "tensile_surface_stress_averaged_over_directions_N_per_m": 0.2, "outer_atoms_move_out_from_slab_middle_A": {"Er": -0.14}}, "structure": {"cell": {"a": 6.869, "b": 4.056, "c": 8.113}, "sites": [["Er", "4c", 0.0454, 0.25, 0.1851], ["Pt", "4c", 0.2493, 0.25, 0.8773], ["Zn", "4c", 0.1344, 0.25, 0.5631]], "relaxed_in": "r²SCAN", "starting_structure": "a calculated one from the Materials Project", "slab": {"atoms": 24, "thickness_A": 16.2, "surface_cell": {"a": 4.06, "b": 6.87, "gamma": 90.0}}}, "ground_state": {"method": "r²SCAN", "program": "our DFT code", "energy_above_hull_meV_per_atom": 0, "magnetic_order_without_4f_moments": "none"}, "notes_on_the_results": {"notes": ["The remaining notes are on the crystal's structure and ground state.", "Learned potentials relaxed some other structures of this formula and put them higher, and DFT didn't calculate them, so one may still be lower."]}, "run_times": {"this_property": ["The learned potential PET-OMat, first guess at the structure, which DFT may not use (12 atoms): 8 s on 4 vCPUs (Intel Xeon).", "The learned potential PET-OMat, screening and relaxations of candidate slabs, 3 runs (at most 112 atoms): from 29 s (1 face) to 3.1 min (13 faces) on 16 vCPUs, summing to 4.1 min.", "Our DFT code, r²SCAN relaxation in a fixed cell, 3 runs (cell with vacuum, 5 steps): from 26 s (24 atoms, 45 k-points) to 74 s (48 atoms, 20 k-points) on 16 vCPUs, summing to 2.5 min.", "Our DFT code, r²SCAN single point, 6 runs: from 18 s (12 atoms, 896 k-points) to 61 s (48 atoms, 42 k-points, cell with vacuum) on 16 vCPUs (AMD EPYC), summing to 3.6 min.", "Together these used 2.7 vCPU-hours.", "These runs were for 3 cuts of its faces together."]}}